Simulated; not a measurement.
{"material": "GaN with Er on 25% of the cation sites, stress-free", "series": ["GaN with 12 X on cation sites, in a cell of 48 formula units, stress-free: the element X changes", "GaN with n Er on cation sites, in a cell of 48 formula units, stress-free: the number n changes"], "method": "Plane-wave PAW DFT in our DFT code, with static nuclei, in a neutral periodic cell of 48 formula units, Ga36Er12N48. Structures were searched with the learned potential PET-MAD, which also proposed the steps, and relaxed on r²SCAN+rVV10's forces at the k-point (¼, ¼, ¼). Values in r²SCAN, PBEsol and LDA are each relaxed again in that functional, on its own lattice, and HSE06's are single points on the r²SCAN+rVV10 structures. Energies, gaps and charges are taken on four k-points that include Γ, after a search for lower electronic states, which also tries spin in the main method, and in the others if the gap is narrow. A gap is between the last filled and the first empty level there, a defect's included. The smooth cutoff is centred at 570 eV, or 510 eV in HSE06. The cell's size and c/a are free, and it keeps its hexagonal or cubic shape. The cations are in one fixed quasi-random arrangement. The 4f shell of Er is held in the core. Coordinations are Hoppe's effective ones, with their weighted bond lengths. The layered structure is the wurtzite's own cell, relaxed with each column's mean buckling held at zero, so it needn't be a minimum. Rock salt and zinc blende have a quasi-random arrangement of their own. Two cells' levels are lined up by the mean electrostatic potential at their N atoms. There is no vibrational, surface or interface energy.", "known_errors": ["The checks against measurements give mean differences, for r²SCAN+rVV10 unless another method is named. Our marks were set beforehand. A value's is in brackets, and changes between compositions or stresses have to be within 50% of their size, with 80% going the right way.", "The lattice constant a, against AlScN and GaScN films: 0.8% off on 13 values (mark 1%); the changes are 31% off; 9 of 9 go the right way. This met our marks.", "The ratio c/a, against AlScN, AlBN, GaScN and ZnMgO films: 0.9% off on 20 values (mark 1.5%); the changes are 33% off; 12 of 12 go the right way. This met our marks.", "The HSE06 gap, against AlScN, AlBN, AlYN and ZnMgO films: 12% off on 13 values (mark 10%); the changes are 39% off; 7 of 8 go the right way. This missed our marks.", "The dopant's share past which rock salt is lower than wurtzite, against where it first appears in films: 33% off on 4 values (mark 25%). This missed our marks. It's 49% against 35 to 40% in AlScN, 37% against 58% in ZnMgO, and 19% against 30% in AlCrN.", "Other dopants weren't checked, nor the effects of vacancies or strain.", "VASP's r²SCAN+rVV10 differs by 1% on 7 energies (of 339 meV per formula unit on average).", "In undoped crystals, on 33 energies (of 350 meV per formula unit on average), the differences from the RPA are 3% for r²SCAN+rVV10, 5% for r²SCAN, 9% for PBEsol, 6% for LDA and 4% for HSE06.", "A doped cell's stress-free phases are searched twice, the second time harder. So a lower form may remain.", "Another quasi-random arrangement of the dopants changed 36 energies between phases by 5% on average, and 27 meV per formula unit at most."], "energy_over_the_wurtzite_phase_meV_per_formula_unit": {"layered hexagonal (held flat)": {"r²SCAN+rVV10": 309.4, "r²SCAN": 317.0, "PBEsol": 284.1, "LDA": 293.0, "HSE06": 315.9, "methods_agree_on_the_sign": "yes"}, "rock salt": {"r²SCAN+rVV10": 526.5, "r²SCAN": 570.2, "PBEsol": 494.4, "LDA": 500.4, "HSE06": 587.0, "methods_agree_on_the_sign": "yes"}, "zinc blende": {"r²SCAN+rVV10": 72.1, "r²SCAN": 71.5, "PBEsol": 65.6, "LDA": 66.4, "HSE06": 77.8, "methods_agree_on_the_sign": "yes"}}, "lowest_of_these": {"r²SCAN+rVV10": "wurtzite", "r²SCAN": "wurtzite", "PBEsol": "wurtzite", "LDA": "wurtzite", "HSE06": "wurtzite"}, "changes": {"from": "GaN, stress-free", "the layered hexagonal (held flat) phase's energy over the wurtzite phase's, in meV per formula unit": {"r²SCAN+rVV10": -180.8, "r²SCAN": -178.4, "PBEsol": -184.0, "LDA": -194.0, "HSE06": -173.8, "methods_agree_on_the_sign": "yes"}, "the rock salt phase's energy over the wurtzite phase's, in meV per formula unit": {"r²SCAN+rVV10": -364.8, "r²SCAN": -376.9, "PBEsol": -366.1, "LDA": -380.2, "HSE06": -368.1, "methods_agree_on_the_sign": "yes"}, "the zinc blende phase's energy over the wurtzite phase's, in meV per formula unit": {"r²SCAN+rVV10": 58.4, "r²SCAN": 57.5, "PBEsol": 54.0, "LDA": 55.6, "HSE06": 58.9, "methods_agree_on_the_sign": "yes"}, "the wurtzite phase's gap, in eV": {"r²SCAN+rVV10": -0.06, "r²SCAN": -0.05, "PBEsol": -0.03, "LDA": -0.07, "HSE06": -0.12, "methods_agree_on_the_sign": "too close to tell"}, "the wurtzite phase's last filled and first empty levels, in eV": {"HSE06": [-0.48, -0.61]}}, "phases": {"wurtzite": {"search": "PET-MAD relaxed 51 starts, of which 51 kept this phase, and r²SCAN+rVV10 refined 2.", "r²SCAN+rVV10": {"a_A": 3.33, "c_A": 5.26, "c_over_a": 1.58, "mean_u": 0.3855, "least_and_most_buckling_of_a_column_A": [0.32, 0.71], "volume_per_cation_site_A3": 25.26, "by_element": {"Ga": {"coordination": 4.0, "bond_A": 1.963, "bader_charge_e": 1.63}, "Er": {"coordination": 4.0, "bond_A": 2.207, "bader_charge_e": 1.92}, "N": {"coordination": 3.7, "bond_A": 1.996, "bader_charge_e": -1.7}}}, "r²SCAN": {"a_A": 3.338, "c_A": 5.276}, "PBEsol": {"a_A": 3.332, "c_A": 5.265}, "LDA": {"a_A": 3.301, "c_A": 5.216}, "gap_eV": {"r²SCAN+rVV10": 2.31, "r²SCAN": 2.31, "PBEsol": 1.86, "LDA": 2.06, "HSE06": 3.14}}, "layered hexagonal (held flat)": {"r²SCAN+rVV10": {"a_A": 3.47, "c_A": 4.738, "c_over_a": 1.365, "mean_u": 0.5, "least_and_most_buckling_of_a_column_A": [0.0, 0.0], "volume_per_cation_site_A3": 24.7, "by_element": {"Ga": {"coordination": 3.6, "bond_A": 1.976, "bader_charge_e": 1.65}, "Er": {"coordination": 4.7, "bond_A": 2.237, "bader_charge_e": 1.93}, "N": {"coordination": 3.6, "bond_A": 2.021, "bader_charge_e": -1.72}}}, "r²SCAN": {"a_A": 3.472, "c_A": 4.778}, "PBEsol": {"a_A": 3.477, "c_A": 4.724}, "LDA": {"a_A": 3.446, "c_A": 4.672}, "gap_eV": {"r²SCAN+rVV10": 1.49, "r²SCAN": 1.48, "PBEsol": 1.08, "LDA": 1.29, "HSE06": 2.23}, "last_filled_and_first_empty_levels'_shifts_from_the_wurtzite_phase_eV": {"HSE06": [0.78, -0.12]}}, "rock salt": {"search": "PET-MAD relaxed 51 starts, of which 51 kept this phase, and r²SCAN+rVV10 refined 4.", "r²SCAN+rVV10": {"a_A": 4.442, "volume_per_cation_site_A3": 21.91, "by_element": {"Ga": {"coordination": 4.9, "bond_A": 2.081, "bader_charge_e": 1.66}, "Er": {"coordination": 5.7, "bond_A": 2.329, "bader_charge_e": 1.97}, "N": {"coordination": 4.7, "bond_A": 2.122, "bader_charge_e": -1.73}}}, "r²SCAN": {"a_A": 4.496}, "PBEsol": {"a_A": 4.438}, "LDA": {"a_A": 4.397}, "gap_eV": {"r²SCAN+rVV10": 2.04, "r²SCAN": 1.93, "PBEsol": 1.57, "LDA": 1.76, "HSE06": 2.75}, "last_filled_and_first_empty_levels'_shifts_from_the_wurtzite_phase_eV": {"HSE06": [0.52, 0.13]}}, "zinc blende": {"search": "PET-MAD relaxed 51 starts, of which 51 kept this phase, and r²SCAN+rVV10 refined 2.", "r²SCAN+rVV10": {"a_A": 4.663, "volume_per_cation_site_A3": 25.34, "by_element": {"Ga": {"coordination": 4.0, "bond_A": 1.967, "bader_charge_e": 1.61}, "Er": {"coordination": 4.0, "bond_A": 2.195, "bader_charge_e": 1.9}, "N": {"coordination": 3.7, "bond_A": 1.998, "bader_charge_e": -1.68}}}, "r²SCAN": {"a_A": 4.674}, "PBEsol": {"a_A": 4.666}, "LDA": {"a_A": 4.622}, "gap_eV": {"r²SCAN+rVV10": 2.2, "r²SCAN": 2.2, "PBEsol": 1.75, "LDA": 1.94, "HSE06": 3.04}, "last_filled_and_first_empty_levels'_shifts_from_the_wurtzite_phase_eV": {"HSE06": [-0.06, -0.16]}}}, "r²SCAN+rVV10_structure_of_the_wurtzite_phase": {"cell_A": [[9.99, 0.0, 0.0], [0.0, 11.535, 0.0], [0.0, 0.0, 10.521]], "fractional_positions": {"Ga": "0.0000 0.0063 0.9978; 0.1605 0.2522 0.0020; 0.9977 0.1626 0.2507; 0.1605 0.4116 0.2454; 0.9907 0.0019 0.5026; 0.1468 0.2550 0.5007; 0.9919 0.1702 0.7512; 0.1553 0.4161 0.7529; 0.9989 0.4980 0.9961; 0.0032 0.6727 0.2548; 0.1517 0.9210 0.2607; 0.9916 0.4976 0.5045; 0.1517 0.7537 0.5069; 0.9865 0.6629 0.7446; 0.1562 0.9204 0.7459; 0.3277 0.1769 0.2673; 0.5063 0.4071 0.2614; 0.5128 0.2472 0.4998; 0.3322 0.4959 0.0085; 0.5014 0.7481 0.9947; 0.5116 0.9231 0.2598; 0.5142 0.7503 0.5070; 0.5064 0.9116 0.7443; 0.8367 0.2470 0.9978; 0.6721 0.1591 0.2616; 0.6777 0.9958 0.5052; 0.8338 0.2494 0.5059; 0.6780 0.1626 0.7455; 0.8396 0.4170 0.7539; 0.6658 0.5033 0.9974; 0.8372 0.7465 0.9968; 0.8407 0.9200 0.2538; 0.6807 0.5023 0.5079; 0.8341 0.7505 0.5026; 0.6805 0.6722 0.7529; 0.8435 0.9143 0.7468", "Er": "0.1438 0.7524 0.9916; 0.3313 0.9992 0.0160; 0.5064 0.2578 0.0099; 0.3334 0.9942 0.4776; 0.3237 0.1627 0.7359; 0.5088 0.4174 0.7369; 0.3316 0.6735 0.2426; 0.3239 0.4927 0.4814; 0.3313 0.6709 0.7427; 0.6779 0.9915 0.9922; 0.8412 0.4120 0.2439; 0.6705 0.6731 0.2419", "N": "0.9997 0.0043 0.1877; 0.1602 0.2473 0.1915; 0.9931 0.1632 0.4384; 0.1337 0.4082 0.4282; 0.9968 0.0081 0.6880; 0.1388 0.2599 0.6850; 0.9988 0.1696 0.9394; 0.1641 0.4165 0.9430; 0.0200 0.5156 0.1801; 0.1521 0.7662 0.1989; 0.9953 0.6621 0.4427; 0.1380 0.9104 0.4430; 0.9980 0.5005 0.6911; 0.1398 0.7577 0.6955; 0.9739 0.6490 0.9265; 0.1543 0.9323 0.9293; 0.3307 0.0055 0.2359; 0.5029 0.2414 0.2203; 0.3270 0.1911 0.4558; 0.5246 0.4116 0.4509; 0.3325 0.9756 0.6900; 0.5185 0.2344 0.6841; 0.3222 0.1771 0.9457; 0.4988 0.4356 0.9430; 0.3357 0.4781 0.2045; 0.5005 0.7758 0.1775; 0.3318 0.6870 0.4613; 0.5281 0.9068 0.4421; 0.3133 0.4893 0.6868; 0.5246 0.7516 0.6898; 0.3363 0.6600 0.9632; 0.4973 0.9023 0.9267; 0.6725 0.0003 0.2033; 0.8321 0.2299 0.1845; 0.6745 0.1604 0.4473; 0.8328 0.4131 0.4532; 0.6760 0.9965 0.6950; 0.8335 0.2529 0.6918; 0.6821 0.1713 0.9287; 0.8327 0.4133 0.9471; 0.6525 0.4908 0.1824; 0.8540 0.7618 0.1829; 0.6728 0.6632 0.4504; 0.8358 0.9138 0.4412; 0.6931 0.5133 0.6934; 0.8357 0.7545 0.6873; 0.6698 0.6689 0.9459; 0.8598 0.9034 0.9312"}}, "run_times": ["one phase's search with PET-MAD, and its r²SCAN+rVV10 relaxations in our DFT code, 3 runs (96 atoms): 182 to 278 s each on 4 vCPUs (AMD EPYC).", "one phase's search with PET-MAD, and its r²SCAN+rVV10 relaxations in our DFT code, 3 runs (96 atoms): 135 to 380 s each on 8 vCPUs (AMD EPYC, Intel Xeon).", "one route's r²SCAN+rVV10 relaxations and elastic bands in our DFT code, with starts and steps from PET-MAD (96 atoms): 1,100 s on 4 vCPUs (AMD EPYC).", "r²SCAN+rVV10 single points in our DFT code, with a search for lower electronic states and Bader charges (96 atoms): 560 s on 16 vCPUs (AMD EPYC).", "the phases, bands and saddle relaxed again in r²SCAN, in our DFT code, with steps from PET-MAD (96 atoms): 849 s on 8 vCPUs (AMD EPYC).", "r²SCAN single points in our DFT code, with a search for lower electronic states (96 atoms): 190 s on 16 vCPUs (AMD EPYC).", "the phases, bands and saddle relaxed again in PBEsol, in our DFT code, with steps from PET-MAD (96 atoms): 334 s on 8 vCPUs (AMD EPYC).", "PBEsol single points in our DFT code, with a search for lower electronic states (96 atoms): 163 s on 16 vCPUs (AMD EPYC).", "the phases, bands and saddle relaxed again in LDA, in our DFT code, with steps from PET-MAD (96 atoms): 652 s on 8 vCPUs (AMD EPYC).", "LDA single points in our DFT code, with a search for lower electronic states (96 atoms): 170 s on 16 vCPUs (AMD EPYC).", "HSE06 single points in our DFT code, with a search for lower electronic states (96 atoms): 51 s on one H200."]}